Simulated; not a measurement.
{"formula": "Ag2GeS3", "space_group": "Cc", "property": "Pockels effect", "method": {"name": "r²SCAN perturbation theory for χ⁽²⁾, the Raman tensors, the Born charges and the vibrations at Γ, in a clamped cell at 0 K and at low optical frequency", "program": "The DFT code, with our own scripts for combining those by Veithen, Gonze and Ghosez's formula", "known_error": "In our tests on three crystals whose gaps in r²SCAN are under 1.5 eV, CdSe's r was 0.9 times the measured one, GaAs's 1.4 times, and CuCl's had the wrong sign."}, "notes": ["r is in Voigt's notation, with x along a, y along b and z normal to both. Symmetry gives the entries that aren't listed, and all change sign in the inverted crystal.", "Each largest value is over all polarisations of the light and directions of the field. The field's sense, which isn't given, is the one that makes r positive, and its parts' signs follow that.", "A field E changes the refractive index n by −n³rE/2.", "The electrons' and the ions' parts are given for the six largest entries only.", "The remaining notes are on the crystal's structure and ground state.", "r²SCAN puts Cu's and Ag's filled d levels too high, so such a compound's gap is typically 0.6 to 1.1 eV too narrow, and can close."], "caution": "The crystal's structure or ground state is in some doubt; see the notes after the results.", "structure": {"cell": {"a": 6.739, "b": 12.371, "c": 6.639, "beta": 105.44}, "sites": [["Ag", "4a", 0, 0.0971, 0], ["Ag", "4a", 0.0213, 0.2593, 0.5112], ["Ge", "4a", 0.4751, 0.0804, 0.4801], ["S", "4a", 0.1058, 0.4334, 0.3427], ["S", "4a", 0.1252, 0.2753, 0.9027], ["S", "4a", 0.1406, 0.0812, 0.3997]], "relaxed_in": "r²SCAN", "starting_structure": "a calculated one from the Open Quantum Materials Database"}, "values": {"largest_r_pm_per_V": 7.66, "largest_n3r_pm_per_V": 159, "largest_n3r_over_the_permittivity_along_the_field_pm_per_V": 15.4, "of_the_largest_r": {"light_polarised": "at θ = 63° from z and φ = 118° from x", "field": "at θ = 72° from z and φ = 119° from x", "electrons_part_pm_per_V": 6.19, "ions_part_pm_per_V": 1.47, "clamped_permittivity_along_the_field": 10.4, "vibrations_that_give_most": [{"frequency_cm-1": 239, "part_pm_per_V": 0.55, "kinetic_energy": "86% on S"}, {"frequency_cm-1": 314, "part_pm_per_V": -0.47, "kinetic_energy": "91% on S"}, {"frequency_cm-1": 240, "part_pm_per_V": 0.47, "kinetic_energy": "83% on S"}]}, "r_pm_per_V": {"r11": 4.99, "r62": -4.97, "r21": -4.93, "r42": 4.32, "r23": 3.57, "r51": 3.21, "r13": 1.48, "r33": -1.44, "r31": -0.89, "r53": -0.41}, "electrons_parts_pm_per_V": {"r11": 0.88, "r62": -3.74, "r21": -3.47, "r42": 3.39, "r23": 3.48, "r51": 1.26}, "ions_parts_pm_per_V": {"r11": 4.1, "r62": -1.23, "r21": -1.46, "r42": 0.94, "r23": 0.09, "r51": 1.94}, "refractive_indices_for_light_polarised": {"at θ = 81° from z and φ = 0° from x": 2.635, "along b": 2.757, "at θ = 9° from z and φ = 180° from x": 2.774}}, "ground_state": {"method": "r²SCAN", "program": "dft", "energy_above_hull_meV_per_atom": 7, "magnetic_order": "none"}, "notes_on_the_results": {"notes": ["The electrons' response keeps r²SCAN's own gap, which is about 0.9 eV on its k-mesh, though a mesh can miss the band edges. The cell is clamped, as above its acoustic resonances, so the part that a piezoelectric strain adds is left out.", "The product n³r is largest for about the same light and field as r.", "The ratio of n³r to the clamped permittivity along the field is largest for about the same light and field as r.", "The remaining notes are on the crystal's structure and ground state.", "Started from a learned potential's guess instead, DFT relaxes the crystal into another form, with space group Cc and 21.77 Å³ per atom, which is 7 meV per atom lower.", "The crystal lies 7 meV per atom above another structure of this formula, one from our own calculations in space group Cc too but with its atoms arranged differently."]}, "run_times": {"this_property": ["r²SCAN DFPT Raman tensors and χ⁽²⁾ with their ground state (12 atoms, 4×4×4 k-mesh, 9×9×9 k-mesh for the density and further k-points of its own for the field's response): 34 min on 16 vCPUs (Intel Xeon).", "r²SCAN DFPT Γ-point phonons, permittivity and Born charges with their ground state (12 atoms, 96 k-points, 8×8×8 k-mesh for the density and further k-points of its own for the field's response): 4.8 min on 16 vCPUs (AMD EPYC).", "Together these used 10 vCPU-hours."]}}